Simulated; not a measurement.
{"formula": "LiBaSb", "space_group": "P6_3/mmc", "property": "Mössbauer parameters", "of": {"nucleus": "121Sb"}, "method": {"name": "r²SCAN+rVV10", "program": "dft", "known_error": "In our tests its isomer shifts missed 16 measured ones by 0.5 mm/s on average, and its quadrupole couplings missed 83 measured ones of various elements, three of them Sb's, by 10% in the median."}, "notes": ["The parameters are for atoms at rest. Velocities are for the γ ray of 37.13 keV. The coupling is eQVzz, for the ground level's tabulated quadrupole moment Q of −543 mb (Stone, IAEA, INDC(NDS)-0833, 2021).", "The isomer shift is against InSb, from the density at the nucleus by a straight line that is fitted to the measured shifts of 16 sites. In our tests that line put InSb itself at +0.47 mm/s, and not at zero. How well it ranks similar crystals hasn't been tested.", "Spin–orbit coupling is left out, which can move the gradients at and beside Sb. In our tests it moved some heavy elements' by next to nothing, and Bi's in Bi₂Se₃ by over half.", "The remaining notes are on the crystal's structure and ground state.", "Without spin–orbit coupling, a narrow gap in r²SCAN+rVV10 of a compound of Sb, Te, Hg or Tl can be too wide as well as too narrow.", "With spin–orbit coupling a gap in r²SCAN+rVV10 is usually too narrow, so it needn't be nearer the real one than the gap without."], "structure": {"cell": {"a": 4.905, "c": 9.107}, "sites": [["Li", "2c", "1/3", "2/3", 0.25], ["Ba", "2a", 0, 0, 0], ["Sb", "2d", "1/3", "2/3", 0.75]], "relaxed_in": "r²SCAN+rVV10", "starting_structure": "a measured one from the Crystallography Open Database"}, "values": {"sites": {"Sb": {"isomer_shift_mm_per_s": 1.53, "quadrupole_coupling_mm_per_s": -0.51, "Vzz_1e21_V_per_m2": 1.16, "asymmetry": 0, "Vzz_axis": "along c"}}}, "ground_state": {"method": "r²SCAN+rVV10", "program": "dft", "energy_above_hull_meV_per_atom": 0, "magnetic_order": "none"}, "notes_on_the_results": {"notes": ["By Löwdin's projections, Sb's valence shell holds 1.55 s and 4.28 p electrons, of which the p orbital along the axis of Vzz holds 1.41 electrons, and the two across it 1.43 each on average. These counts move charge from anions to cations, so they compare only between sites with like neighbours, and to about 0.03 electron. In our tests an imbalance of under 0.2 electron followed the gradient poorly. In a few test crystals an s electron was worth about −19 mm/s of shift, and a p electron +1."]}, "run_times": {"this_property": ["r²SCAN+rVV10 single point with electric field gradients (6 atoms, 256 k-points): 9 s on 4 vCPUs (AMD EPYC).", "r²SCAN+rVV10 single point (6 atoms, 256 k-points): 10 s on 4 vCPUs (AMD EPYC).", "Together these used 76 vCPU-seconds."]}}